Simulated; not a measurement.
{"formula": "La2Co2Sn2C", "space_group": "C2/m", "property": "Mössbauer parameters", "of": {"nucleus": "119Sn"}, "method": {"name": "r²SCAN", "program": "dft", "known_error": "In our tests its isomer shifts missed 27 measured ones by 0.12 mm/s on average, and its splittings were typically a quarter off, and too large for tin(II)."}, "notes": ["The parameters are for atoms at rest. Velocities are for the γ ray of 23.87 keV. The splitting has the sign of eQVzz, for the excited level's tabulated quadrupole moment Q of −132 mb (Stone, IAEA, INDC(NDS)-0833, 2021).", "The isomer shift is against CaSnO₃ or SnO₂, from the density at the nucleus by a straight line that is fitted to the measured shifts of 27 sites. How well it ranks similar crystals hasn't been tested.", "Spin–orbit coupling is left out, which can move the gradients at and beside Sn. In our tests it moved some heavy elements' by next to nothing, and Bi's in Bi₂Se₃ by over half.", "The remaining notes are on the crystal's structure and ground state.", "r²SCAN puts the magnetic metals Cr, Fe and Co too low in energy beside many of their compounds, so one that has been made can seem unstable, most of all where that element is among its competing phases."], "values": {"sites": {"Sn": {"isomer_shift_mm_per_s": 1.84, "quadrupole_splitting_mm_per_s": -1.37, "Vzz_1e21_V_per_m2": 15.2, "asymmetry": 0.74, "Vzz_axis": "at 65° to its shortest bond (to Co)"}}}, "structure": {"cell": {"a": 11.199, "b": 4.351, "c": 7.44, "beta": 126.91}, "sites": [["La", "4i", 0.4426, 0, 0.1744], ["Co", "4i", 0.1782, 0, 0.2442], ["Sn", "4i", 0.1761, 0, 0.5978], ["C", "2a", 0, 0, 0]], "relaxed_in": "r²SCAN", "starting_structure": "a calculated one from the Open Quantum Materials Database"}, "ground_state": {"method": "r²SCAN", "program": "dft", "energy_above_hull_meV_per_atom": 49, "magnetic_order": "none"}, "notes_on_the_results": {"notes": ["By Löwdin's projections, Sn's valence shell holds 1.41 s and 2.98 p electrons, of which the p orbital along the axis of Vzz holds 0.88 electrons, and the two across it 1.05 each on average. These counts move charge from anions to cations, so they compare only between sites with like neighbours, and to about 0.03 electron. In our tests an imbalance of under 0.2 electron followed the gradient poorly. In a few test crystals an s electron was worth about +3.6 mm/s of shift, and a p electron −0.4."]}, "run_times": {"this_property": ["r²SCAN single point with electric field gradients, 2 runs (7 atoms): 18 s (1,323 k-points) and 32 s (2,673 k-points) on 16 vCPUs (AMD EPYC).", "r²SCAN single point (7 atoms, 672 k-points): 11 s on 16 vCPUs (AMD EPYC).", "Together these used 16 vCPU-minutes."]}}